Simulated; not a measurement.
{"formula": "AgF", "space_group": "Fm-3m", "property": "surface energy and work function", "of": {"face": "(3 1 1)", "termination": "half a plane of F, with Ag at 0.74 Å beneath it as cut"}, "method": {"name": "r²SCAN on a slab", "program": "dft", "known_error": "In our r²SCAN tests, work functions were 0.2 eV too low on average and up to 0.7 (37 faces of 16 crystals), and five elements' mean surface energies within 21% of measurement; compounds' are untested."}, "notes": ["The surface stress is rough: in our test on one face of a metal, it went from 0.8 to 1.9 N/m with the mesh and the thickness.", "The cut leaves half of one plane on each side, and a face that ends in a whole plane can have very different values.", "The cut breaks 24.9 Ag–F (2.46 Å) bonds per nm², for the two new faces together.", "The slab is bare and stoichiometric. A learned potential (PET-OMat) chose its cut and starting positions, from which r²SCAN relaxed it, with its middle held. A reconstruction may have been missed, and no other thickness was tried.", "The remaining notes are on the crystal's structure and ground state.", "A real form can lie above another if it is made at high pressure or temperature. DFT can also misrank two forms, as r²SCAN puts rutile above anatase, and hcp Co above bcc.", "r²SCAN puts Cu's and Ag's filled d levels too high, so such a compound's gap is typically 1 to 2 eV too narrow, and can close."], "caution": "Some of these results are doubtful; see the notes after them.", "structure": {"cell": {"a": 4.921}, "sites": [["Ag", "4a", 0, 0, 0], ["F", "4b", 0.5, 0.5, 0.5]], "relaxed_in": "r²SCAN", "starting_structure": "a measured one from the Crystallography Open Database", "slab": {"atoms": 44, "thickness_A": 16.3, "surface_cell": {"a": 6.03, "b": 6.96, "gamma": 73.2}}}, "values": {"surface_energy_J_per_m2": 0.41, "work_function_eV": null, "tensile_surface_stress_averaged_over_directions_N_per_m": 0.3, "outer_atoms_move_out_from_slab_middle_A": {"F": -0.41}}, "ground_state": {"method": "r²SCAN", "program": "dft", "energy_above_hull_meV_per_atom": 20, "magnetic_order": "none"}, "notes_on_the_results": {"notes": ["The crystal has next to no gap, but the slab has one of 0.31 eV, and its Fermi level is taken at the middle of that. So its levels are unreliable, and aren't given as values.", "Another cut of this face gives 0.42 J/m².", "The remaining notes are on the crystal's structure and ground state.", "The crystal lies 20 meV per atom above another structure of this formula, one from our own calculations in space group P6_3/mmc."]}, "run_times": {"this_property": ["The learned potential PET-OMat, first guess at the structure, which DFT may not use (2 atoms): 8 s on 4 vCPUs (AMD EPYC).", "The learned potential PET-OMat, screening and relaxations of candidate slabs, 3 runs (at most 112 atoms): from 32 s (1 face) to 3.8 min (7 faces) on 16 vCPUs, summing to 5.7 min.", "r²SCAN relaxation in a fixed cell, 4 runs (cell with vacuum): from 11 s (12 atoms, 121 k-points, 5 steps) to 2.6 min (44 atoms, 36 k-points, 9 steps) on 16 vCPUs (AMD EPYC), summing to 4.3 min.", "r²SCAN single point, 3 runs: from 21 s (2 atoms, 6,912 k-points) to 54 s (4 atoms, 3,312 k-points) on 4 vCPUs (AMD EPYC), summing to 1.7 min.", "r²SCAN single point, 4 runs: from 24 s (4 atoms, 3,168 k-points) to 89 s (44 atoms, 72 k-points, cell with vacuum) on 16 vCPUs (AMD EPYC), summing to 3.5 min.", "r²SCAN single point with band energies, 4 runs (cell with vacuum): from 13 s (12 atoms, 256 k-points, bands at 28 k-points) to 93 s (44 atoms, 72 k-points, bands at 20 k-points) on 16 vCPUs (AMD EPYC), summing to 3.7 min.", "Together these used 4.7 vCPU-hours.", "These runs were for 4 cuts of its faces together."]}}